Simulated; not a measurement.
{"formula": "Ta2OTe4Br10", "space_group": "P-1", "property": "band gap under pressure", "method": {"name": "r²SCAN+rVV10, from cells of slightly less and more volume with the shape and atoms relaxed, at 0 K", "program": "dft", "known_error": "In our tests of r²SCAN on nine mostly stiff crystals without moments, the gap's dE/d ln V was on average 1.0 eV from the measured one and its dE/dP 7 meV per GPa, though a soft crystal's error per GPa can be many times that."}, "notes": ["Its molecules, chains or layers are only weakly bound to one another, so the modulus, and any slope per GPa, is rough.", "The slopes leave out spin–orbit coupling, which can change them."], "caution": "The crystal's structure or ground state is in some doubt; see the notes after the results.", "values": {"gap_slope_with_pressure_meV_per_GPa": -97.9, "gap_slope_with_log_volume_eV": 1.58, "least_direct_gap_slope_with_log_volume_eV": 1.7, "hydrostatic_bulk_modulus_GPa": 16.1}, "structure": {"cell": {"a": 6.898, "b": 8.755, "c": 9.19, "alpha": 98.13, "beta": 86.6, "gamma": 105.94}, "sites": [["Ta", "2i", 0.0093, 0.8577, 0.1329], ["O", "1a", 0, 0, 0], ["Te", "2i", 0.3222, 0.4034, 0.3386], ["Te", "2i", 0.4222, 0.6934, 0.5055], ["Br", "2i", 0.0219, 0.6595, 0.3206], ["Br", "2i", 0.1241, 0.9738, 0.6609], ["Br", "2i", 0.1628, 0.6964, 0.9409], ["Br", "2i", 0.3398, 0.3042, 0.9256], ["Br", "2i", 0.3665, 0.0219, 0.2096]], "relaxed_in": "r²SCAN+rVV10", "starting_structure": "a calculated one from the Materials Project"}, "ground_state": {"method": "r²SCAN+rVV10", "program": "dft", "energy_above_hull_meV_per_atom": 4, "band_gap_eV": 0.96, "band_gap_with_spin_orbit_eV": 0.97, "magnetic_order": "none"}, "notes_on_the_results": {"notes": ["With 2% less and more volume (steps of 0.02 in ln V), and the shape and atoms relaxed, the pressure changes by +0.35 and −0.29 GPa, which is a bulk modulus of 16.1 GPa. Each 1% of volume changes a by 0.52%, b by 0.07% and c by 0.33%, and the angles too.", "The r²SCAN+rVV10 gap changes by −33 meV when squeezed and by +30 meV when stretched, so dE/d ln V is 1.58 eV and dE/dP is −97.9 meV per GPa.", "The least direct gap changes by −35 meV when squeezed and by +33 meV when stretched, so its dE/d ln V is 1.70 eV and its dE/dP is −105.4 meV per GPa.", "The remaining notes are on the crystal's structure and ground state.", "In our tests on crystals of molecules, so narrow a gap in r²SCAN+rVV10 was typically 25 to 40% narrower than HSE06's."]}, "run_times": {"this_property": ["r²SCAN+rVV10 relaxation in a fixed cell, 11 runs (17 atoms, 80 k-points): from 9 s (1 step) to 1.9 min (7 steps) on 16 vCPUs, summing to 8.2 min.", "r²SCAN+rVV10 single point with band energies, 3 runs (17 atoms, bands at 79 k-points): from 12 s (48 k-points) to 32 s (60 k-points) on 16 vCPUs, summing to 65 s.", "Together these used 2.5 vCPU-hours."]}}